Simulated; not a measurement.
{"film": "amorphous In–Ga–Zn oxide (In:Ga:Zn = 2:1:2)", "defect": "one added O", "series": "Added O atoms in amorphous In–Ga–Zn oxide (In:Ga:Zn = 2:1:2), from site to site", "method": "Plane-wave PAW DFT in our DFT code, at the one k-point (¼, ¼, ¼) and at the film's own fixed lattice. r²SCAN found the structures, with the middle of a smooth cutoff at 330 eV in the searches and then at 540 eV. HSE06, DD-PBE0 and HISS are single points at those structures, at 510 eV. DD-PBE0 has 1/ε∞ = 0.265 of exact exchange, by the film's calculated ε∞, and HISS is a double range-separated hybrid. An even number of electrons was relaxed without spin, and then tested for a lower magnetic state in r²SCAN, but in the hybrids only at a peroxide's saddles with a narrow gap. \"HSE06, relaxed\" is no single point, but has each structure converged again in HSE06. At each charge DFT relaxed starting structures about the site. Where a first round of those gave a form of the wanted sort, with an even number of electrons, a learned potential proposed more. The lowest form of that sort was taken, which needn't be the lowest in the cell. Where hops were searched, it then settled, step by step, into any lower minimum that it reaches with its charge kept, either over less than 0.2 eV or, if that minimum is no hop away, by a way no higher than its lowest hop. The film wasn't annealed about it. At −2 the added O is an oxide ion like the rest, and is taken to be the one that is left over when all O are matched to the perfect film's sites by the least movement. At 0 two O are bonded, as a peroxide. The first starts lay within about 3.5 Å of the chosen O, and were followed wherever they relaxed to. The charge −1, which has one hole within 4.2 Å of the added O, was searched from their forms. A single hole counts as trapped if two atoms have at least 0.45 of its spin in r²SCAN, by Hirshfeld's moments. r²SCAN tends to spread a hole, and to distort the film too little about it. It may find none where a hybrid would, and the hybrids' single points may bind one too weakly. That, or a missed form, would make the correlation energy U too low. So a hole was also relaxed in HSE06 directly, with the metals pushed back from one O near the defect, and the spin set there. It began from r²SCAN's lowest minimum, or from the form with no hole, and r²SCAN's starts may include its result. In \"HSE06, relaxed\", levels and comparisons between sites take the lower of the two forms, unless that hole went over 4.2 Å away. Where it's over 0.1 eV the lower, those comparisons leave out the other methods' values that involve this charge, as a film's means always do. They leave out those values in every method where HSE06's hole didn't stay at the defect, and r²SCAN's lies over 0.2 eV above one that spread or went elsewhere. A formation energy has the Fermi level at the same method's conduction edge, counts O from ½O₂ at rest, and has Kumagai and Oba's correction for a charge's images. A level (q/q′) is the Fermi level at which those charges' lowest forms tie. Unless they say otherwise, levels are counted from the same method's conduction edge in the perfect cell, with its atoms at rest, so a positive one is in the band. The valence edge is that cell's highest filled level, and a level under it means that the holes would rather be in the band. Two charges' forms may lie at different places, and what is calculated from both then includes the energy of that move. The edges are from a 2×2×2 mesh through Γ. Electrons that spread over more than a quarter of the atoms are the band's, and give no value. Atoms' charges and spins, lengths and harmonic wavenumbers are r²SCAN's, the last with all but the defect's own atoms held. A free energy adds the ideal gases, those atoms' modes and an O₂'s spin states, less the chosen O's three modes for each O of the film that those atoms include or replace, and no other change in the film's vibrations or edges. To see whether the glass itself had relaxed, each of r²SCAN's forms was undone and relaxed, which can miss a gain. A form one hop away wasn't, and may include one. It's the end of a hop that was recorded, and others may end lower. In, Ga and Zn count as bonded to O, F or N within 2.65, 2.35 and 2.5 Å, and to Cl within 0.35 more. Two anions are bonded within 2.1 Å, or 2.3 with Cl. A metal's count of O leaves out an added O₂. Its bond to O is broken or made if it passes that length by 0.15 Å on both sides. Coordinates are in Å from the middle of the defect's anions, or from the O that has most of a lone hole, as are a form's distances to the chosen site and to other forms. The film's change leaves out any atom that is added or taken out, with its bonds.", "film's_making": "The film is modelled by 7 cubic, periodic and stoichiometric cells of 161 atoms, with no surface and no hydrogen of their own. A learned potential cooled each from a melt, at 10 K/ps from 1,900 to 700 K, at no pressure. 1 more of this film's cells was dropped for beginning to crystallise. r²SCAN relaxed the cells to zero pressure, though a cube keeps a shear stress of about 1 GPa, and aged them: it put a vacancy (neutral, and +2) or a proton at each O, or a hydride beside each metal atom, relaxed, undid that and relaxed again, and kept any form that was over 0.04 eV lower with no O–O or metal–metal bond. A wider search can still find lower ones. A sputtered or ALD film isn't made so, and its structure may differ.", "known_errors": "At 30 sites of ten such defects in three compositions, r²SCAN's search was repeated with up to twice the starts and other random shakes. Of their 55 forms, 51 kept their energy within 0.05 eV. The other four differed by 0.3 to 0.5 eV (20 to 35% of r²SCAN's mean gap), two each way, so a search can miss a lower form. In cells four times as large, relaxed again in r²SCAN at the lower cutoff and with no new search, 55 formation energies moved by 0.13 eV, and 39 levels by 0.12 (root mean squares; both about 9% of that gap). Those of charged added O, of two holes and of two trapped electrons moved by up to 0.5. At the same structures, 16 r²SCAN levels differed in VASP by 0.04 eV, and 47 formation energies by 0.08 (root mean squares; 3 and 6% of that gap). From each method's conduction edge, 27 two-electron levels of added O, and of N, F or Cl in an O's place, lay on average 0.60 eV higher in r²SCAN than in the RPA with G₀W₀'s edge, and 0.42 higher in HSE06 (20 and 14% of G₀W₀'s gap). DD-PBE0's and HISS's differed from the RPA's by 2 and 4% of it (root mean squares).", "lab_check": "No energy or level of this defect in an amorphous film was compared with a measurement, so those and their trends with composition are unchecked. We found no sound measured energy of a peroxide of In, Ga or Zn. In crystals, the enthalpies of making Li₂O₂, SrO₂ and BaO₂ from their metals' oxides and O₂ were compared with measured ones, at 298 K and with r²SCAN's harmonic modes. HSE06's were too high by 0.29 eV for each added O (a root mean square; 49% of their size), which misses our bar of 0.2 eV, DD-PBE0's by 49%, HISS's by 41% and r²SCAN's by 27%. HSE06's changes between metals were off by 17% of the measured changes, within our bar of 50%. HSE06's gap of amorphous InGaZnO₄ is 21% under measured ones, and DD-PBE0's and HISS's are 8 to 9% over.", "cell": {"atoms": "In28 Ga14 Zn28 O91", "side_Å": 12.72, "film's_density_g/cm³": 6.03}, "site": "cell 4, site 157, an O that was chosen at random, apart from its cell's others", "cell's_gap_eV": {"r²SCAN": 1.25, "HSE06": 2.37, "DD-PBE0": 3.21, "HISS": 3.31, "HSE06, relaxed": 2.43}, "calculated_static_permittivity_in_the_correction": 13.2, "charges": [{"charge": "0", "starting_structures": "54", "it_is": "a peroxide ion", "bonds": ["O–O at 1.496 Å"], "its_anions": [{"atom": "O", "its_metals_(and_how_many_O_each_has)": "Ga at 2.12 Å (5 O), In at 2.23 Å (6 O)", "Bader_charge_e": -0.71}, {"atom": "O", "its_metals_(and_how_many_O_each_has)": "Ga at 1.94 Å (5 O), Zn at 1.97 Å (4 O)", "Bader_charge_e": -0.75}], "from_the_chosen_site_Å": 2.06, "film's_change": {"furthest_move": "O by 0.70 Å", "move_over_0.5_Å": "4 O", "bonds_broken": "3 In–O and 3 Zn–O", "bonds_made": "1 Ga–O"}, "atoms_within_3.5_Å_xyz": "O 0.18 0.21 0.70; O -0.18 -0.21 -0.70; Ga -1.67 1.05 -0.80; Zn 0.79 -1.90 -0.95; Ga -1.42 -0.37 1.95; In 2.35 0.56 0.37; O -2.56 0.09 0.60; O 2.18 -1.69 0.57; O -1.51 2.54 0.48; O -0.57 -1.97 2.26; O 2.33 0.63 -1.89; Ga 1.21 -2.12 2.07; O -0.98 2.14 -2.27; O 2.14 0.82 2.41; O 2.00 2.66 0.03; In 0.66 1.19 -3.12; O -2.82 0.15 -1.95", "its_own_atoms'_wavenumbers_cm⁻¹": [852, 556, 440, 296, 252, 225], "to_add_for_a_free_energy_eV": {"against": "0.2 bar of O₂"}}, {"charge": "−1", "starting_structures": "15, of which 10 spread the hole over many atoms", "its_anions": [{"atom": "O", "its_metals_(and_how_many_O_each_has)": "Ga at 1.90 Å (5 O), Zn at 1.93 Å (4 O), In at 2.14 Å (6 O)", "Bader_charge_e": -1.14, "spin": 0.3}], "atoms_with_at_least_0.1_of_the_hole's_spin": [{"atom": "O", "its_metals_(and_how_many_O_each_has)": "Zn at 2.05 Å (5 O), Ga at 2.09 Å (5 O), Zn at 2.11 Å (4 O), In at 2.45 Å (6 O)", "Bader_charge_e": -1.05, "is_the_defect's_own_atom": false}, {"atom": "O", "its_metals_(and_how_many_O_each_has)": "Ga at 1.90 Å (5 O), Zn at 1.93 Å (4 O), In at 2.14 Å (6 O)", "Bader_charge_e": -1.14, "spin": 0.3, "from_the_first_Å": 2.33, "is_the_defect's_own_atom": true}, {"atom": "O", "its_metals_(and_how_many_O_each_has)": "Ga at 1.87 Å (5 O), Zn at 1.89 Å (4 O), Zn at 1.96 Å (4 O)", "Bader_charge_e": -1.22, "spin": 0.11, "from_the_first_Å": 2.7, "is_the_defect's_own_atom": false}], "from_the_chosen_site_Å": 5.71, "film's_change": {"furthest_move": "O by 1.35 Å", "move_over_0.5_Å": "10 O, 5 Zn and 2 In", "bonds_broken": "1 In–O and 8 Zn–O", "bonds_made": "3 In–O and 7 Zn–O"}, "atoms_within_3.5_Å_xyz": "O 0.00 0.00 0.00; Ga 1.14 -0.17 -1.52; Zn 0.78 -1.24 1.25; In -0.63 1.98 0.53; O 1.53 1.65 -0.59; O 0.35 -1.96 -1.57; Ga -1.46 -1.85 -1.31; O 2.49 -0.34 1.51; O -2.21 -0.34 -1.92; O -2.58 0.86 1.18; O -2.14 -2.25 0.37; O -1.79 2.32 -1.14; O 0.19 1.98 2.46; O -0.44 -1.59 2.72; Zn -1.29 1.17 -2.75; O 2.91 -0.68 -1.29; O 0.71 0.43 -3.22; In -2.38 -0.98 2.16; Zn 3.28 0.82 0.07", "of_which_the_images'_correction_in_r²SCAN_eV": 0.04, "the_hole_as_it_relaxed_in_HSE06_directly,_with_that_method's_lengths_and_spins": {"its_anions": [{"atom": "O", "its_metals_(and_how_many_O_each_has)": "Ga at 1.89 Å (5 O), Zn at 1.94 Å (4 O), In at 2.12 Å (6 O)", "spin": 0.29}], "atoms_with_at_least_0.1_of_the_hole's_spin": [{"atom": "O", "its_metals_(and_how_many_O_each_has)": "Zn at 2.05 Å (5 O), Ga at 2.09 Å (5 O), Zn at 2.20 Å (4 O), In at 2.50 Å (6 O)", "spin": 0.6, "is_the_defect's_own_atom": false}, {"atom": "O", "its_metals_(and_how_many_O_each_has)": "Ga at 1.89 Å (5 O), Zn at 1.94 Å (4 O), In at 2.12 Å (6 O)", "spin": 0.29, "from_the_first_Å": 2.27, "is_the_defect's_own_atom": true}], "from_the_chosen_site_Å": 5.66, "from_the_other_charges'_forms_Å": {"0": 7.5, "−2": 0.4}, "film's_change": {"furthest_move": "O by 1.35 Å", "move_over_0.5_Å": "9 O, 5 Zn and 2 In", "bonds_broken": "1 In–O and 8 Zn–O", "bonds_made": "3 In–O and 7 Zn–O"}, "notes": ["This is from a second start. From the first, which isn't counted, the hole went to an O 4.7 Å away, where it lies 0.22 eV higher."]}}, {"charge": "−2", "starting_structures": "39", "it_is": "an oxide ion", "its_anions": [{"atom": "O", "its_metals_(and_how_many_O_each_has)": "Zn at 1.92 Å (4 O), Ga at 1.93 Å (5 O), In at 2.15 Å (6 O), Ga at 2.27 Å (5 O)", "Bader_charge_e": -1.31}], "from_the_chosen_site_Å": 5.85, "film's_change": {"furthest_move": "O by 1.35 Å", "move_over_0.5_Å": "11 O, 5 Zn and 2 In", "bonds_broken": "1 In–O and 8 Zn–O", "bonds_made": "3 In–O and 7 Zn–O"}, "atoms_within_3.5_Å_xyz": "O 0.00 0.00 0.00; Zn 0.97 -1.05 1.29; Ga 1.34 0.07 -1.39; In -0.27 2.08 0.48; Ga -1.17 -1.55 -1.17; O 0.61 -1.78 -1.55; O 1.74 1.86 -0.54; O -2.05 -0.17 -1.95; O -1.96 -2.08 0.43; O -2.39 1.06 1.23; O 2.67 -0.13 1.55; O -0.24 -1.40 2.78; O -1.55 2.49 -1.10; In -2.16 -0.77 2.19; Zn -1.06 1.35 -2.72; O 0.42 2.17 2.48; O 0.93 0.63 -3.14; O 3.14 -0.48 -1.23", "its_own_atoms'_wavenumbers_cm⁻¹": [543, 491, 414], "highest_filled_Kohn–Sham_level,_where_it's_over_the_valence_edge_and_lies_at_the_defect,_from_the_conduction_edge_eV": {"HSE06": -1.89, "HISS": -2.81}, "of_which_the_images'_correction_in_r²SCAN_eV": 0.29, "to_add_for_a_free_energy_eV": {"against": "0.2 bar of O₂"}}], "between_the_charges'_forms_in_r²SCAN_Å": {"0 and −1": 7.6, "0 and −2": 7.7, "−1 and −2": 0.3}, "notes": ["At charge −2, this is the form into which it settled while its hops were searched, 0.50 eV under the first search's lowest in r²SCAN.", "HSE06's relaxation of the perfect film moved an atom by 0.7 Å, so its formation energies may include a change of the film's own."], "note_on_the_runs": "A run of rough relaxations has up to four, with the time of all and the steps of the longest.", "run_times": ["rough r²SCAN relaxations of a search, in our DFT code, 51 runs (161 to 162 atoms): 105 to 2,350 s each on 4 vCPUs (AMD EPYC, Intel Xeon).", "relaxations with a learned potential, and not DFT, 2 runs (162 atoms): 8 s each on one shared H100.", "r²SCAN relaxation and single point, in our DFT code, 10 runs (161 to 162 atoms): 154 to 538 s each on 8 vCPUs (AMD EPYC, Intel Xeon).", "single points in HSE06, DD-PBE0, HISS, with the search for lower states, in our DFT code, 5 runs (162 atoms): 37 to 128 s each on one H100.", "HSE06 relaxation and single point, in our DFT code, 8 runs (162 atoms): 22 to 60 s each on one H100.", "r²SCAN force constants by finite differences, in our DFT code, 4 runs (161 to 162 atoms): 215 to 371 s each on 8 vCPUs (AMD EPYC, Intel Xeon).", "the molecule O₂ in each method, in our DFT code (2 atoms): 48 s on one H200.", "rough r²SCAN relaxations of a search, in our DFT code (161 atoms): 46 s on 8 vCPUs (AMD EPYC).", "r²SCAN relaxation and single point, in our DFT code (161 atoms): 18 s on one H200.", "single points in HSE06, DD-PBE0, HISS, with the search for lower states, in our DFT code (161 atoms): 37 s on one H200.", "HSE06 relaxation and single point, in our DFT code (161 atoms): 30 s on one H200.", "single points in r²SCAN, HSE06, DD-PBE0, HISS, with the search for lower states, in our DFT code (161 atoms): 116 s on one H200.", "single points in HSE06, with the search for lower states, in our DFT code (161 atoms): 42 s on one H200."]}